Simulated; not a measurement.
{"material": "amorphous Si₃₃As₉Te₅₈", "nominal_atomic_percent": {"As": 9.0, "Si": 33.0, "Te": 58.0}, "how_its_cells_were_made": "A learned potential (a NEP) cooled 6 melts of about 99 atoms (starting temperature 1200 K) at 0.7 K/ps, under 0.3 GPa, and another, PET-MAD, annealed them. VASP, in r²SCAN+rVV10 without spin, then relaxed each glass's atoms and volume at 0 K. The melts were cooled under a load, which was chosen to bring six trial glasses near their measured densities. So fast a quench leaves more disorder than a real glass has, and the composition may really crystallise or unmix.", "cell": "Number 2 of 6. One cell's values scatter about the glass's.", "atoms_in_the_cell": {"As": 10, "Si": 33, "Te": 58}, "structure": {"method": "A learned potential's quench, last relaxed in r²SCAN+rVV10 by our DFT code.", "cubic_cell_side_angstrom": 15.095, "positions_angstrom": {"As": [[13.91, 10.42, 12.85], [8.08, 5.56, 6.86], [12.31, 13.63, 14.48], [5.37, 13.03, 5.47], [6.39, 4.97, 8.55], [7.19, 2.76, 9.54], [14.43, 9.34, 1.64], [6.4, 14.8, 13.5], [9.18, 11.05, 3.69], [8.34, 0.58, 12.34]], "Si": [[4.32, 12.41, 3.41], [6.11, 13.19, 11.82], [8.63, 3.34, 6.0], [0.02, 0.73, 6.46], [5.15, 4.19, 4.67], [11.88, 11.36, 13.7], [11.09, 11.92, 9.65], [2.08, 4.19, 13.15], [7.16, 13.67, 4.04], [15.02, 10.83, 14.94], [6.32, 0.6, 3.28], [8.52, 3.73, 3.67], [4.91, 10.06, 10.8], [9.54, 3.39, 9.17], [4.65, 4.88, 6.88], [1.61, 9.79, 2.29], [7.51, 11.06, 8.42], [11.04, 11.33, 2.23], [2.1, 0.67, 12.66], [13.07, 14.24, 8.32], [14.02, 2.55, 3.04], [2.03, 2.3, 3.99], [3.94, 13.54, 11.17], [13.38, 4.47, 14.55], [13.46, 12.21, 9.47], [10.0, 3.8, 12.75], [14.85, 3.67, 12.84], [3.35, 1.55, 5.75], [7.57, 12.24, 2.24], [3.94, 6.79, 12.43], [12.33, 6.59, 11.82], [5.54, 1.9, 5.04], [13.52, 7.55, 8.24]], "Te": [[14.51, 1.17, 8.86], [3.35, 4.67, 11.04], [13.71, 4.68, 10.58], [0.28, 10.81, 8.76], [0.01, 3.19, 5.37], [5.91, 10.96, 12.93], [9.96, 10.54, 7.83], [7.19, 1.39, 6.88], [9.8, 7.62, 4.02], [6.15, 10.68, 6.29], [3.06, 2.24, 14.38], [3.74, 11.82, 9.35], [10.74, 4.87, 3.33], [3.92, 7.29, 7.1], [14.25, 12.83, 11.79], [2.87, 3.22, 7.59], [6.82, 5.6, 3.42], [11.27, 3.07, 14.82], [10.74, 2.51, 7.09], [3.27, 0.76, 10.41], [11.11, 2.46, 10.94], [8.19, 13.66, 0.12], [10.69, 9.84, 0.26], [9.45, 13.36, 5.02], [10.06, 11.39, 11.93], [12.48, 7.82, 4.6], [4.28, 14.65, 2.11], [2.64, 13.41, 13.34], [6.26, 7.14, 12.91], [14.59, 4.66, 1.69], [14.71, 13.26, 0.41], [7.45, 13.35, 9.63], [2.84, 8.73, 11.23], [13.8, 9.61, 6.78], [7.58, 3.06, 12.58], [12.57, 5.85, 6.62], [13.36, 14.19, 5.78], [13.26, 10.91, 3.37], [0.46, 6.56, 9.46], [3.42, 4.0, 2.81], [13.34, 6.96, 14.09], [11.14, 13.77, 1.74], [6.9, 8.94, 9.66], [9.63, 5.89, 8.95], [1.89, 11.79, 3.83], [9.86, 6.25, 12.3], [2.38, 10.14, 15.01], [2.68, 7.59, 2.95], [2.39, 6.3, 14.43], [5.56, 10.67, 2.07], [10.67, 14.35, 9.03], [14.65, 1.18, 12.68], [8.11, 1.85, 1.99], [1.72, 7.08, 5.47], [11.7, 1.89, 3.22], [0.65, 0.76, 2.56], [2.24, 14.53, 6.41], [12.09, 8.46, 10.17]]}}, "density": {"method": "The volume that VASP's r²SCAN+rVV10 gave after the learned potential's quench.", "known_error": "It was about 4% under the measured density in 32 chalcogenide glasses and films.", "g_per_cm3": 4.38}, "thermal_conductivity": {"method": "Calculated by the harmonic theory of Allen and Feldman, in r²SCAN+rVV10 without spin, by our plane-wave PAW DFT code. That relaxed the cell's atoms again at its volume, to 0.003 eV/Å, and found its force constants by perturbation theory, at 300 eV and Γ. They were interpolated to 4×4×4 wavevectors, with the long-ranged forces of the Born charges. A mode's diffusivity sums its couplings to the others by the heat flux, and we gave that sum's delta function a Gaussian's standard deviation of 0.36 meV, which is four spacings of the lower half of the modes. The modes have Bose–Einstein statistics, and the structure is frozen at every temperature. Anharmonicity, the long free paths of sound waves, any electrons' heat and a film's interfaces are left out.", "known_error": "It usually reads low, and it failed its check on changes. For about 35 chalcogenide glasses and films at room temperature, it gave a median of about 0.75 of the measured value, and 0.6 to 1.15 for eight in ten. Most bulk selenides read about 0.7, as did Ge₂Sb₂Te₅, the best-measured film, while one laboratory's films and two Te-rich glasses mostly read high. It followed the changes among bulk Ge–Ga–Se glasses, but among like tellurides it did worse than assuming none. Other temperatures are unchecked, and many such glasses soften or crystallise below 600 K.", "at_300_k_w_per_m_k": 0.127, "along_x_y_and_z_at_300_k_w_per_m_k": [0.142, 0.117, 0.123], "by_temperature_w_per_m_k": {"100 K": 0.114, "150 K": 0.121, "200 K": 0.124, "250 K": 0.126, "300 K": 0.127, "400 K": 0.129, "500 K": 0.129, "600 K": 0.13}}, "dielectric_response": {"method": "Perturbation theory in r²SCAN+rVV10 by our DFT code, on one shifted k-point, with the ions' part from the harmonic modes at Γ. One soft mode can dominate that part in a cell.", "known_error": "These weren't checked against measurements, and defect levels in a quenched cell's gap can inflate them. In 99 chalcogenide cells the electronic constant was a median 6% above that of a method in VASP, and the static one 9%. In this cell, the program warned that the k-points may be too few for this response.", "electronic_dielectric_constant": 9.71, "static_dielectric_constant": 13.4, "mean_born_charges_e": {"As": -0.06, "Si": 1.55, "Te": -0.87}}, "run_times": ["r²SCAN+rVV10 relaxation, perturbation theory with a field and Allen–Feldman sums in our DFT code (101 atoms): 961 s on 16 vCPUs (AMD EPYC)."]}